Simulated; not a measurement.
{"formula": "LaYZn2As2O2", "space_group": "P4mm", "property": "piezoelectric response", "method": {"name": "r²SCAN, from the Berry phases and stresses of strained cells, the Born charges and the vibrations at Γ, at 0 K", "program": "dft", "known_error": "In our tests of r²SCAN on three crystals like wurtzite, d₃₃ was 2 to 20% from the measured one, and a soft crystal's coefficients, or those whose electrons' and atoms' parts largely cancel, can be much further off."}, "notes": ["The coefficients are the independent ones of one domain, in Voigt's notation, with x along a and y in the plane of a and b. e is for a held strain, and d for a free crystal. Both change sign in the inverted crystal.", "The remaining notes are on the crystal's structure and ground state.", "The gap in r²SCAN is typically 20 to 30% too narrow, by our tests."], "values": {"largest_longitudinal_e_C_per_m2": 0.9, "largest_longitudinal_d_pC_per_N": 22.8, "largest_shear_d_pC_per_N": 58.0, "size_of_hydrostatic_d_pC_per_N": 2.3, "largest_longitudinal_g_mV_m_per_N": 89.7, "largest_thickness_coupling_k2_percent": 3.1, "largest_shear_thickness_coupling_k2_percent": 19.1, "largest_clamped_film_e31f_C_per_m2": 1.37, "largest_harvesting_figure_GPa": 7.7, "e_C_per_m2": {"e15": -0.99, "e31": -0.36, "e33": 0.01}, "d_pC_per_N": {"d15": -58.0, "d31": -2.0, "d33": 1.7}, "elastic_constants_GPa": {"C11": 183, "C12": 36.2, "C13": 43.7, "C33": 109, "C44": 17.0, "C66": 44.7}}, "structure": {"cell": {"a": 4.014, "c": 9.005}, "sites": [["La", "1a", 0, 0, 0], ["Y", "1b", 0.5, 0.5, 0.2555], ["Zn", "2c", 0.5, 0, 0.6294], ["As", "1a", 0, 0, 0.456], ["As", "1b", 0.5, 0.5, 0.8042], ["O", "2c", 0.5, 0, 0.1415]], "relaxed_in": "r²SCAN", "starting_structure": "a calculated one from the Open Quantum Materials Database"}, "ground_state": {"method": "r²SCAN", "program": "dft", "energy_above_hull_meV_per_atom": 10, "magnetic_order": "none"}, "notes_on_the_results": {"notes": ["The longitudinal e is largest in size along any direction 55° from c, at −0.90 C/m². Of that, −0.09 comes from the electrons with the atoms held, and −0.81 from the atoms' shifts, to which the vibration at 55 cm⁻¹ (32% Zn, 24% La, 22% Y and 18% As, by kinetic energy) gives −0.50.", "A plate's most nearly longitudinal thickness vibration has a coupling k² of up to 3.1%, with the plate's normal along (x, y, z) = (0.51, 0.51, 0.69). Along it, the static permittivity with the cell held is 23.5, and the stiffness against stretching is 106 GPa. A shear thickness vibration's k² is up to 19.1%, with the normal along any direction normal to c. Its motion is along (x, y, z) = (0.00, 0.00, 1.00) if the normal lies along x, with an e of 0.99 C/m² in size and a stiffness at zero field of 17.0 GPa. The static permittivity along that normal is 27.6.", "In a film that its substrate holds in the plane, the transverse coefficient e₃₁,f, which is the charge on its faces for a stretch in the plane, is up to 1.37 C/m² in size, with the film's normal along any direction 64° from c. With that normal, e₃₁,f is +1.37 C/m² for a stretch along (x, y, z) = (−0.45, 0.00, 0.90) if the normal lies between x and z, against +0.27 for one across that. Of the +1.37, +0.09 comes from the electrons with the atoms held, and +1.28 from the atoms' shifts, to which the vibration at 55 cm⁻¹ (32% Zn, 24% La, 22% Y and 18% As, by kinetic energy) gives +0.88. The harvesting figure e₃₁,f²/ε is up to 7.7 GPa, with the normal along any direction 60° from c, where e₃₁,f is 1.36 C/m² in size and the film's relative permittivity is 27.1.", "In size, the largest longitudinal d is 22.8 pC/N, along any direction 55° from c. The largest voltage coefficient g of a plate with electrodes on its faces, which is d over the free crystal's permittivity, both along its normal, is 89.7 mV m/N, along any direction 50° from c. The largest shear coefficient of any cut is 58.0 pC/N in size, with the field along any direction normal to c, and the shear in a plane that contains the field. The hydrostatic coefficient, which is the polarisation that an equal pressure on all sides gives, is 2.3 pC/N in size. For a field along the polar axis, in whichever sense gives the larger result, the least of the three principal strain coefficients is −1.7 pC/N."]}, "run_times": {"this_property": ["r²SCAN DFPT Γ-point phonons, permittivity and Born charges with their ground state (8 atoms, 144 k-points, 486-point k-mesh for the density and further k-points of its own for the field's response): 90 s on 16 vCPUs (Intel Xeon).", "r²SCAN single point with Berry-phase polarisation, 5 runs (8 atoms, 256 k-points): 29 to 43 s each on 4 vCPUs (Intel Xeon), summing to 3.0 min.", "Together these used 36 vCPU-minutes."]}}